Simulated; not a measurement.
{"material": "amorphous In₀.₆Zn₀.₄O₁.₃ on GaN", "family": "amorphous insulators on GaN and silicon carbide", "design": {"channel": "GaN", "host": "In", "guest": "Zn", "share": 0.4, "nitrogen": 0}, "what": "one periodic stack of amorphous In₀.₆Zn₀.₄O₁.₃ and GaN(0001), with two interfaces", "formula": "Ga120In34Zn23H18N120O83", "method": "Quenched from the melt with the learned potential PET-MAD, and partly relaxed in r²SCAN with the channel's inner planes held. The barriers use this stack's line-up, HSE06 edges for the channel, and dielectric-dependent PBE0 edges for the vibrating glass. The channel is two mirrored halves, whose backs are capped with hydrogen and face each other across a gap.", "check_against_measurements": {"summary": "Barriers for holes were compared with 18 photoemission values from three groups, mostly of simple oxides on GaN. A change of insulator within one group's values was 0.63 eV off, against 1.03 eV for predicting no change, but among the metal oxides alone it was hardly better than predicting no change. Barriers for electrons failed the same check (1.6 eV off, no better than no change), and oxynitrides, the interface's own dipole and the other properties are unchecked.", "properties": {"barrier for holes": {"bar": "missed, with an error in a change of 0.63 eV, where 0.5 was allowed and predicting no change gives 1.03", "least_change_taken_as_resolved": "0.65 eV"}}, "failed": {"barrier for electrons": "an error in a change of 1.63 eV, against a bar of 0.50 and 1.60 for predicting no change"}}, "known_limit": "Against 12 measured cases on GaN and SiC, ten of this method's conduction edges were within about 0.8 eV, as often high as low. MgO's was about 3 eV too low, and that of an oxide of Al and Ti 1.5 eV too high. So a change in the barrier for electrons between insulators was no better than predicting none.", "caveats": ["By our own rule, a cell is partly crystallised if its cations' strongest Bragg peak is over half a perfect crystal's. Glassy ones have 0.15 to 0.4 of it, and some lie between.", "The hybrid's gaps of these glasses can miss those of real films by about 2 eV either way. Silica's is 9.9 eV against a measured 8.9 (Afanas'ev and Stesmans, 2000), and MgO's barriers on GaN are 2.3 eV for holes and 0.1 for electrons, against a measured 1.2 and 2.8 (Supardan and colleagues, 2019)."], "quench_ps": 13.8, "partly_crystallised": false, "strongest_bragg_peak_of_the_cations": 0.356, "barriers_ev": {"electrons": -1.602, "holes": 0.774}, "r2scan_gap_at_one_k_point_ev": 1.4, "largest_force_left_ev_angstrom": 0.1, "structure_from_learned_potential": {"lattice_angstrom": [[9.567, 5.524, 0.0], [-9.567, 5.524, 0.0], [0.0, 0.0, 47.425]], "sites_fractional": [["Ga", 0.9989, 0.501, 0.5916], ["Ga", 0.1657, 0.8352, 0.592], ["Ga", 0.0013, 0.0008, 0.591], ["Ga", 0.1648, 0.3347, 0.5919], ["Ga", 0.3312, 0.6677, 0.5913], ["Ga", 0.3341, 0.17, 0.5922], ["Ga", 0.4993, 0.5009, 0.5924], ["Ga", 0.663, 0.8317, 0.5926], ["Ga", 0.4992, 0.9997, 0.5925], ["Ga", 0.6662, 0.3365, 0.591], ["Ga", 0.8329, 0.6688, 0.593], ["Ga", 0.8322, 0.167, 0.5908], ["N", 0.1655, 0.6685, 0.578], ["N", 0.3337, 0.0021, 0.5787], ["N", 0.1668, 0.1687, 0.5782], ["N", 0.3324, 0.501, 0.5784], ["N", 0.4988, 0.834, 0.5783], ["N", 0.499, 0.3353, 0.5779], ["N", 0.666, 0.6674, 0.5787], ["N", 0.8317, 0.9986, 0.5785], ["N", 0.6648, 0.167, 0.5783], ["N", 0.8333, 0.5033, 0.5781], ["N", 0.999, 0.8335, 0.5781], ["N", 0.9985, 0.3338, 0.5779], ["Ga", 0.1665, 0.667, 0.537], ["Ga", 0.3335, 0.0003, 0.5374], ["Ga", 0.167, 0.1671, 0.5371], ["Ga", 0.3335, 0.5001, 0.5372], ["Ga", 0.5001, 0.8336, 0.5372], ["Ga", 0.4997, 0.3337, 0.537], ["Ga", 0.6668, 0.6667, 0.5375], ["Ga", 0.8329, 0.9994, 0.5372], ["Ga", 0.6661, 0.1665, 0.5371], ["Ga", 0.8335, 0.5008, 0.5371], ["Ga", 0.9997, 0.8328, 0.5371], ["Ga", 0.0001, 0.3336, 0.5369], ["N", 0.0, 0.5, 0.5234], ["N", 0.1667, 0.8333, 0.5234], ["N", 0.0, 0.0, 0.5234], ["N", 0.1667, 0.3333, 0.5234], ["N", 0.3333, 0.6667, 0.5234], ["N", 0.3333, 0.1667, 0.5234], ["N", 0.5, 0.5, 0.5234], ["N", 0.6667, 0.8333, 0.5234], ["N", 0.5, 0.0, 0.5234], ["N", 0.6667, 0.3333, 0.5234], ["N", 0.8333, 0.6667, 0.5234], ["N", 0.8333, 0.1667, 0.5234], ["Ga", 0.0, 0.5, 0.4821], ["Ga", 0.1667, 0.8333, 0.4821], ["Ga", 0.0, 0.0, 0.4821], ["Ga", 0.1667, 0.3333, 0.4821], ["Ga", 0.3333, 0.6667, 0.4821], ["Ga", 0.3333, 0.1667, 0.4821], ["Ga", 0.5, 0.5, 0.4821], ["Ga", 0.6667, 0.8333, 0.4821], ["Ga", 0.5, 0.0, 0.4821], ["Ga", 0.6667, 0.3333, 0.4821], ["Ga", 0.8333, 0.6667, 0.4821], ["Ga", 0.8333, 0.1667, 0.4821], ["N", 0.1667, 0.6667, 0.4686], ["N", 0.3333, 1.0, 0.4686], ["N", 0.1667, 0.1667, 0.4686], ["N", 0.3333, 0.5, 0.4686], ["N", 0.5, 0.8333, 0.4686], ["N", 0.5, 0.3333, 0.4686], ["N", 0.6667, 0.6667, 0.4686], ["N", 0.8333, 1.0, 0.4686], ["N", 0.6667, 0.1667, 0.4686], ["N", 0.8333, 0.5, 0.4686], ["N", 0.0, 0.8333, 0.4686], ["N", 1.0, 0.3333, 0.4686], ["Ga", 0.1667, 0.6667, 0.4273], ["Ga", 0.3333, 1.0, 0.4273], ["Ga", 0.1667, 0.1667, 0.4273], ["Ga", 0.3333, 0.5, 0.4273], ["Ga", 0.5, 0.8333, 0.4273], ["Ga", 0.5, 0.3333, 0.4273], ["Ga", 0.6667, 0.6667, 0.4273], ["Ga", 0.8333, 1.0, 0.4273], ["Ga", 0.6667, 0.1667, 0.4273], ["Ga", 0.8333, 0.5, 0.4273], ["Ga", 0.0, 0.8333, 0.4273], ["Ga", 1.0, 0.3333, 0.4273], ["N", 0.0, 0.5, 0.4138], ["N", 0.1667, 0.8333, 0.4138], ["N", 0.0, 0.0, 0.4138], ["N", 0.1667, 0.3333, 0.4138], ["N", 0.3333, 0.6667, 0.4138], ["N", 0.3333, 0.1667, 0.4138], ["N", 0.5, 0.5, 0.4138], ["N", 0.6667, 0.8333, 0.4138], ["N", 0.5, 0.0, 0.4138], ["N", 0.6667, 0.3333, 0.4138], ["N", 0.8333, 0.6667, 0.4138], ["N", 0.8333, 0.1667, 0.4138], ["Ga", 0.0, 0.5, 0.3726], ["Ga", 0.1667, 0.8333, 0.3726], ["Ga", 0.0, 0.0, 0.3726], ["Ga", 0.1667, 0.3333, 0.3726], ["Ga", 0.3333, 0.6667, 0.3726], ["Ga", 0.3333, 0.1667, 0.3726], ["Ga", 0.5, 0.5, 0.3726], ["Ga", 0.6667, 0.8333, 0.3726], ["Ga", 0.5, 0.0, 0.3726], ["Ga", 0.6667, 0.3333, 0.3726], ["Ga", 0.8333, 0.6667, 0.3726], ["Ga", 0.8333, 0.1667, 0.3726], ["N", 0.1667, 0.6667, 0.3591], ["N", 0.3333, 1.0, 0.3591], ["N", 0.1667, 0.1667, 0.3591], ["N", 0.3333, 0.5, 0.3591], ["N", 0.5, 0.8333, 0.3591], ["N", 0.5, 0.3333, 0.3591], ["N", 0.6667, 0.6667, 0.3591], ["N", 0.8333, 1.0, 0.3591], ["N", 0.6667, 0.1667, 0.3591], ["N", 0.8333, 0.5, 0.3591], ["N", 0.0, 0.8333, 0.3591], ["N", 1.0, 0.3333, 0.3591], ["H", 0.3333, 1.0, 0.3376], ["H", 0.1667, 0.1667, 0.3376], ["H", 0.3333, 0.5, 0.3376], ["H", 0.5, 0.8333, 0.3376], ["H", 0.6667, 0.6667, 0.3376], ["H", 0.6667, 0.1667, 0.3376], ["H", 0.8333, 0.5, 0.3376], ["H", 0.0, 0.8333, 0.3376], ["H", 1.0, 0.3333, 0.3376], ["Ga", 0.999, 0.4986, 0.9995], ["Ga", 0.1649, 0.8319, 0.9995], ["Ga", 0.0015, 0.9991, 0.9992], ["Ga", 0.1675, 0.3299, 0.9988], ["Ga", 0.3303, 0.6642, 0.9989], ["Ga", 0.3329, 0.1637, 0.9993], ["Ga", 0.5004, 0.5009, 0.9987], ["Ga", 0.6664, 0.8333, 1.0], ["Ga", 0.4986, 0.9975, 0.0008], ["Ga", 0.6674, 0.3336, 1.0], ["Ga", 0.8328, 0.6661, 0.0002], ["Ga", 0.8329, 0.1656, 0.9998], ["N", 0.1643, 0.6648, 0.0133], ["N", 0.3324, 0.9983, 0.0136], ["N", 0.1677, 0.1645, 0.0133], ["N", 0.3324, 0.4982, 0.0127], ["N", 0.4986, 0.8307, 0.0135], ["N", 0.4992, 0.3322, 0.0127], ["N", 0.6661, 0.6668, 0.0135], ["N", 0.8343, 1.0, 0.0131], ["N", 0.6664, 0.166, 0.0134], ["N", 0.8332, 0.4991, 0.0135], ["N", 0.999, 0.8325, 0.0137], ["N", 0.0004, 0.3322, 0.0129], ["Ga", 0.1665, 0.6665, 0.0543], ["Ga", 0.3329, 0.9999, 0.0546], ["Ga", 0.1669, 0.1664, 0.0543], ["Ga", 0.3333, 0.4998, 0.054], ["Ga", 0.4997, 0.8326, 0.0545], ["Ga", 0.4997, 0.3333, 0.0541], ["Ga", 0.6665, 0.6665, 0.0545], ["Ga", 0.8338, 1.0, 0.0543], ["Ga", 0.6669, 0.1668, 0.0546], ["Ga", 0.8337, 0.5, 0.0546], ["Ga", 0.0001, 0.8335, 0.0545], ["Ga", 0.0005, 0.3334, 0.0542], ["N", 0.0, 0.5, 0.0683], ["N", 0.1667, 0.8333, 0.0683], ["N", 0.0, 0.0, 0.0683], ["N", 0.1667, 0.3333, 0.0683], ["N", 0.3333, 0.6667, 0.0683], ["N", 0.3333, 0.1667, 0.0683], ["N", 0.5, 0.5, 0.0683], ["N", 0.6667, 0.8333, 0.0683], ["N", 0.5, 0.0, 0.0683], ["N", 0.6667, 0.3333, 0.0683], ["N", 0.8333, 0.6667, 0.0683], ["N", 0.8333, 0.1667, 0.0683], ["Ga", 0.0, 0.5, 0.1095], ["Ga", 0.1667, 0.8333, 0.1095], ["Ga", 0.0, 0.0, 0.1095], ["Ga", 0.1667, 0.3333, 0.1095], ["Ga", 0.3333, 0.6667, 0.1095], ["Ga", 0.3333, 0.1667, 0.1095], ["Ga", 0.5, 0.5, 0.1095], ["Ga", 0.6667, 0.8333, 0.1095], ["Ga", 0.5, 0.0, 0.1095], ["Ga", 0.6667, 0.3333, 0.1095], ["Ga", 0.8333, 0.6667, 0.1095], ["Ga", 0.8333, 0.1667, 0.1095], ["N", 0.1667, 0.6667, 0.123], ["N", 0.3333, 1.0, 0.123], ["N", 0.1667, 0.1667, 0.123], ["N", 0.3333, 0.5, 0.123], ["N", 0.5, 0.8333, 0.123], ["N", 0.5, 0.3333, 0.123], ["N", 0.6667, 0.6667, 0.123], ["N", 0.8333, 1.0, 0.123], ["N", 0.6667, 0.1667, 0.123], ["N", 0.8333, 0.5, 0.123], ["N", 0.0, 0.8333, 0.123], ["N", 1.0, 0.3333, 0.123], ["Ga", 0.1667, 0.6667, 0.1643], ["Ga", 0.3333, 1.0, 0.1643], ["Ga", 0.1667, 0.1667, 0.1643], ["Ga", 0.3333, 0.5, 0.1643], ["Ga", 0.5, 0.8333, 0.1643], ["Ga", 0.5, 0.3333, 0.1643], ["Ga", 0.6667, 0.6667, 0.1643], ["Ga", 0.8333, 1.0, 0.1643], ["Ga", 0.6667, 0.1667, 0.1643], ["Ga", 0.8333, 0.5, 0.1643], ["Ga", 0.0, 0.8333, 0.1643], ["Ga", 1.0, 0.3333, 0.1643], ["N", 0.0, 0.5, 0.1778], ["N", 0.1667, 0.8333, 0.1778], ["N", 0.0, 0.0, 0.1778], ["N", 0.1667, 0.3333, 0.1778], ["N", 0.3333, 0.6667, 0.1778], ["N", 0.3333, 0.1667, 0.1778], ["N", 0.5, 0.5, 0.1778], ["N", 0.6667, 0.8333, 0.1778], ["N", 0.5, 0.0, 0.1778], ["N", 0.6667, 0.3333, 0.1778], ["N", 0.8333, 0.6667, 0.1778], ["N", 0.8333, 0.1667, 0.1778], ["Ga", 0.0, 0.5, 0.2191], ["Ga", 0.1667, 0.8333, 0.2191], ["Ga", 0.0, 0.0, 0.2191], ["Ga", 0.1667, 0.3333, 0.2191], ["Ga", 0.3333, 0.6667, 0.2191], ["Ga", 0.3333, 0.1667, 0.2191], ["Ga", 0.5, 0.5, 0.2191], ["Ga", 0.6667, 0.8333, 0.2191], ["Ga", 0.5, 0.0, 0.2191], ["Ga", 0.6667, 0.3333, 0.2191], ["Ga", 0.8333, 0.6667, 0.2191], ["Ga", 0.8333, 0.1667, 0.2191], ["N", 0.1667, 0.6667, 0.2326], ["N", 0.3333, 1.0, 0.2326], ["N", 0.1667, 0.1667, 0.2326], ["N", 0.3333, 0.5, 0.2326], ["N", 0.5, 0.8333, 0.2326], ["N", 0.5, 0.3333, 0.2326], ["N", 0.6667, 0.6667, 0.2326], ["N", 0.8333, 1.0, 0.2326], ["N", 0.6667, 0.1667, 0.2326], ["N", 0.8333, 0.5, 0.2326], ["N", 0.0, 0.8333, 0.2326], ["N", 1.0, 0.3333, 0.2326], ["H", 0.3333, 1.0, 0.2541], ["H", 0.1667, 0.1667, 0.2541], ["H", 0.3333, 0.5, 0.2541], ["H", 0.5, 0.8333, 0.2541], ["H", 0.6667, 0.6667, 0.2541], ["H", 0.6667, 0.1667, 0.2541], ["H", 0.8333, 0.5, 0.2541], ["H", 0.0, 0.8333, 0.2541], ["H", 1.0, 0.3333, 0.2541], ["O", 0.0211, 0.683, 0.9134], ["In", 0.9888, 0.8329, 0.6592], ["O", 0.199, 0.7245, 0.734], ["In", 0.1619, 0.9981, 0.8255], ["O", 0.8364, 0.3586, 0.6767], ["In", 0.9287, 0.6376, 0.8263], ["O", 0.9934, 0.6619, 0.68], ["In", 0.9675, 0.7818, 0.7664], ["O", 0.1495, 0.0128, 0.9048], ["Zn", 0.4635, 0.9315, 0.884], ["O", 0.8311, 0.6733, 0.6322], ["In", 0.1372, 0.3298, 0.707], ["Zn", 0.9954, 0.8287, 0.9398], ["O", 0.6665, 0.3416, 0.6297], ["In", 0.168, 0.1667, 0.6557], ["Zn", 0.1715, 0.6773, 0.9384], ["In", 0.0485, 0.4859, 0.8771], ["O", 0.6152, 0.3211, 0.7344], ["O", 0.004, 0.9965, 0.96], ["In", 0.6393, 0.5121, 0.7192], ["O", 0.3224, 0.313, 0.9103], ["O", 0.3343, 0.157, 0.9595], ["Zn", 0.6632, 0.6801, 0.6562], ["O", 0.4751, 0.6824, 0.6805], ["In", 0.1572, 0.6698, 0.6541], ["Zn", 0.6706, 0.7245, 0.7694], ["O", 0.9252, 0.4539, 0.7984], ["In", 0.6748, 0.179, 0.6533], ["In", 0.1016, 0.1173, 0.7627], ["O", 0.1683, 0.1629, 0.8484], ["O", 0.6644, 0.1701, 0.8543], ["O", 0.2425, 0.4865, 0.7388], ["In", 0.2318, 0.9153, 0.7144], ["O", 0.9978, 0.1761, 0.735], ["O", 0.402, 0.47, 0.8121], ["Zn", 0.3272, 0.9893, 0.9405], ["O", 0.2697, 0.5111, 0.8591], ["O", 0.9985, 0.5, 0.6303], ["O", 0.0857, 0.9392, 0.7389], ["O", 0.2829, 0.9568, 0.8586], ["In", 0.008, 0.3247, 0.9378], ["O", 0.1372, 0.3175, 0.7877], ["In", 0.8452, 0.5153, 0.935], ["O", 0.5966, 0.3761, 0.79], ["O", 0.0137, 0.9731, 0.7943], ["O", 0.8278, 0.8672, 0.6778], ["O", 0.5007, 0.9957, 0.6321], ["Zn", 0.6719, 0.6707, 0.9403], ["In", 0.4945, 0.3389, 0.9368], ["In", 0.5878, 0.149, 0.7121], ["O", 0.6661, 0.1745, 0.7808], ["Zn", 0.8225, 0.5045, 0.6532], ["Zn", 0.473, 0.1138, 0.8399], ["O", 0.6713, 0.4895, 0.9112], ["In", 0.8109, 0.1291, 0.879], ["O", 0.8042, 0.6981, 0.7968], ["Zn", 0.4914, 0.8327, 0.6539], ["O", 0.1618, 0.8368, 0.9608], ["In", 0.4928, 0.8205, 0.9377], ["O", 0.165, 0.5074, 0.6812], ["O", 0.9262, 0.3993, 0.7389], ["O", 0.8298, 0.8261, 0.9149], ["Zn", 0.9394, 0.5145, 0.7081], ["O", 0.4991, 0.502, 0.6315], ["O", 0.834, 0.6668, 0.9613], ["O", 0.6241, 0.6513, 0.8488], ["O", 0.5398, 0.5768, 0.7466], ["Zn", 0.296, 0.1771, 0.88], ["O", 0.3154, 0.2379, 0.7584], ["O", 0.3204, 0.8304, 0.6815], ["O", 0.995, 0.4919, 0.96], ["O", 0.3228, 0.6715, 0.9607], ["O", 0.3374, 0.1771, 0.6313], ["In", 0.3354, 0.504, 0.6542], ["O", 0.4584, 0.8414, 0.8497], ["O", 0.6301, 0.8159, 0.8003], ["O", 0.9802, 0.8379, 0.8471], ["In", 0.6612, 0.3392, 0.8813], ["O", 0.004, 0.0016, 0.6303], ["Zn", 0.3396, 0.0107, 0.6527], ["O", 0.1761, 0.9952, 0.6781], ["Zn", 0.8403, 0.989, 0.9399], ["O", 0.3583, 0.0451, 0.8062], ["In", 0.6573, 0.1602, 0.9377], ["O", 0.8441, 0.0948, 0.8099], ["In", 0.3235, 0.6677, 0.7098], ["In", 0.7012, 0.0085, 0.7777], ["In", 0.8386, 0.015, 0.7084], ["In", 0.5797, 0.4588, 0.8283], ["O", 0.4746, 0.2805, 0.8564], ["In", 0.3579, 0.438, 0.7689], ["In", 0.3396, 0.5028, 0.9006], ["O", 0.419, 0.0278, 0.738], ["Zn", 0.8336, 0.9964, 0.6466], ["Zn", 0.9758, 0.9826, 0.8879], ["O", 0.8401, 0.6023, 0.7402], ["O", 0.1653, 0.8403, 0.631], ["Zn", 0.1681, 0.1553, 0.9388], ["O", 0.5169, 0.5087, 0.9603], ["O", 0.6394, 0.0054, 0.9081], ["O", 0.3023, 0.3376, 0.6823], ["O", 0.3269, 0.6692, 0.6306], ["In", 0.1749, 0.338, 0.8315], ["O", 0.0904, 0.6605, 0.8548], ["O", 0.1571, 0.3058, 0.9605], ["In", 0.7775, 0.4138, 0.766], ["O", 0.9723, 0.3059, 0.852], ["Zn", 0.2139, 0.7042, 0.7722], ["O", 0.847, 0.3466, 0.905], ["O", 0.8301, 0.1606, 0.6302], ["O", 0.5003, 0.1737, 0.675], ["O", 0.6686, 0.8389, 0.9606], ["O", 0.4978, 0.9965, 0.9617], ["Zn", 0.0456, 0.389, 0.7651], ["In", 0.2706, 0.7958, 0.8305], ["O", 0.5148, 0.1847, 0.9114], ["O", 0.1562, 0.5, 0.9134], ["Zn", 0.9837, 0.3343, 0.6533], ["Zn", 0.6916, 0.7534, 0.8838], ["O", 0.8121, 0.949, 0.8648], ["O", 0.3346, 0.8496, 0.9147], ["O", 0.679, 0.0505, 0.6906], ["O", 0.9943, 0.1764, 0.677], ["Zn", 0.1181, 0.8265, 0.8841], ["O", 0.6564, 0.8322, 0.6319], ["O", 0.1603, 0.3362, 0.631], ["O", 0.7649, 0.4635, 0.8452], ["O", 0.9567, 0.1442, 0.9107], ["Zn", 0.5098, 0.342, 0.6539], ["In", 0.4622, 0.1769, 0.7711], ["In", 0.811, 0.264, 0.8202], ["O", 0.523, 0.6831, 0.9095], ["In", 0.4631, 0.6743, 0.8297], ["O", 0.6531, 0.5163, 0.6769], ["O", 0.6741, 0.3362, 0.9605], ["O", 0.7448, 0.9057, 0.7463], ["In", 0.8296, 0.8888, 0.8235], ["O", 0.3066, 0.6746, 0.8015], ["O", 0.8269, 0.1619, 0.9601], ["O", 0.1034, 0.7638, 0.7971]]}, "structure_after_r2scan": {"lattice_angstrom": [[9.567, 5.524, 0.0], [-9.567, 5.524, 0.0], [0.0, 0.0, 47.425]], "sites_fractional": [["Ga", 0.9998, 0.5014, 0.5916], ["Ga", 0.1666, 0.8358, 0.5919], ["Ga", 0.0023, 0.0012, 0.5909], ["Ga", 0.1659, 0.3351, 0.5918], ["Ga", 0.3321, 0.6683, 0.5911], ["Ga", 0.3355, 0.1702, 0.5921], ["Ga", 0.5008, 0.5013, 0.5922], ["Ga", 0.664, 0.8319, 0.5924], ["Ga", 0.5005, 0.0002, 0.5926], ["Ga", 0.6674, 0.3371, 0.5913], ["Ga", 0.834, 0.6694, 0.5929], ["Ga", 0.8335, 0.1675, 0.5912], ["N", 0.1662, 0.6689, 0.5781], ["N", 0.3349, 0.0023, 0.5788], ["N", 0.168, 0.1691, 0.5783], ["N", 0.3336, 0.5016, 0.5785], ["N", 0.4999, 0.8347, 0.5783], ["N", 0.5004, 0.3358, 0.578], ["N", 0.6672, 0.6679, 0.5787], ["N", 0.8327, 0.9994, 0.5787], ["N", 0.6663, 0.1678, 0.5786], ["N", 0.8343, 0.5037, 0.5783], ["N", 0.0, 0.8341, 0.5782], ["N", 0.9994, 0.3342, 0.5781], ["Ga", 0.1665, 0.6671, 0.537], ["Ga", 0.3337, 0.0004, 0.5374], ["Ga", 0.1672, 0.1672, 0.5371], ["Ga", 0.3336, 0.5001, 0.5372], ["Ga", 0.5002, 0.8338, 0.5371], ["Ga", 0.4999, 0.3337, 0.537], ["Ga", 0.667, 0.6668, 0.5374], ["Ga", 0.833, 0.9996, 0.5372], ["Ga", 0.6663, 0.1667, 0.5372], ["Ga", 0.8336, 0.5009, 0.5372], ["Ga", 0.9998, 0.8329, 0.5371], ["Ga", 0.0001, 0.3336, 0.5369], ["N", 0.0, 0.5, 0.5234], ["N", 0.1667, 0.8333, 0.5234], ["N", 0.0, 0.0, 0.5234], ["N", 0.1667, 0.3333, 0.5234], ["N", 0.3333, 0.6667, 0.5234], ["N", 0.3333, 0.1667, 0.5234], ["N", 0.5, 0.5, 0.5234], ["N", 0.6667, 0.8333, 0.5234], ["N", 0.5, 0.0, 0.5234], ["N", 0.6667, 0.3333, 0.5234], ["N", 0.8333, 0.6667, 0.5234], ["N", 0.8333, 0.1667, 0.5234], ["Ga", 0.0, 0.5, 0.4821], ["Ga", 0.1667, 0.8333, 0.4821], ["Ga", 0.0, 0.0, 0.4821], ["Ga", 0.1667, 0.3333, 0.4821], ["Ga", 0.3333, 0.6667, 0.4821], ["Ga", 0.3333, 0.1667, 0.4821], ["Ga", 0.5, 0.5, 0.4821], ["Ga", 0.6667, 0.8333, 0.4821], ["Ga", 0.5, 0.0, 0.4821], ["Ga", 0.6667, 0.3333, 0.4821], ["Ga", 0.8333, 0.6667, 0.4821], ["Ga", 0.8333, 0.1667, 0.4821], ["N", 0.1667, 0.6667, 0.4686], ["N", 0.3333, 1.0, 0.4686], ["N", 0.1667, 0.1667, 0.4686], ["N", 0.3333, 0.5, 0.4686], ["N", 0.5, 0.8333, 0.4686], ["N", 0.5, 0.3333, 0.4686], ["N", 0.6667, 0.6667, 0.4686], ["N", 0.8333, 1.0, 0.4686], ["N", 0.6667, 0.1667, 0.4686], ["N", 0.8333, 0.5, 0.4686], ["N", 0.0, 0.8333, 0.4686], ["N", 1.0, 0.3333, 0.4686], ["Ga", 0.1667, 0.6667, 0.4273], ["Ga", 0.3333, 1.0, 0.4273], ["Ga", 0.1667, 0.1667, 0.4273], ["Ga", 0.3333, 0.5, 0.4273], ["Ga", 0.5, 0.8333, 0.4273], ["Ga", 0.5, 0.3333, 0.4273], ["Ga", 0.6667, 0.6667, 0.4273], ["Ga", 0.8333, 1.0, 0.4273], ["Ga", 0.6667, 0.1667, 0.4273], ["Ga", 0.8333, 0.5, 0.4273], ["Ga", 0.0, 0.8333, 0.4273], ["Ga", 1.0, 0.3333, 0.4273], ["N", 0.0, 0.5, 0.4138], ["N", 0.1667, 0.8333, 0.4138], ["N", 0.0, 0.0, 0.4138], ["N", 0.1667, 0.3333, 0.4138], ["N", 0.3333, 0.6667, 0.4138], ["N", 0.3333, 0.1667, 0.4138], ["N", 0.5, 0.5, 0.4138], ["N", 0.6667, 0.8333, 0.4138], ["N", 0.5, 0.0, 0.4138], ["N", 0.6667, 0.3333, 0.4138], ["N", 0.8333, 0.6667, 0.4138], ["N", 0.8333, 0.1667, 0.4138], ["Ga", 0.0, 0.5, 0.3726], ["Ga", 0.1667, 0.8333, 0.3726], ["Ga", 0.0, 0.0, 0.3726], ["Ga", 0.1667, 0.3333, 0.3726], ["Ga", 0.3333, 0.6667, 0.3726], ["Ga", 0.3333, 0.1667, 0.3726], ["Ga", 0.5, 0.5, 0.3726], ["Ga", 0.6667, 0.8333, 0.3726], ["Ga", 0.5, 0.0, 0.3726], ["Ga", 0.6667, 0.3333, 0.3726], ["Ga", 0.8333, 0.6667, 0.3726], ["Ga", 0.8333, 0.1667, 0.3726], ["N", 0.1667, 0.6667, 0.3591], ["N", 0.3333, 1.0, 0.3591], ["N", 0.1667, 0.1667, 0.3591], ["N", 0.3333, 0.5, 0.3591], ["N", 0.5, 0.8333, 0.3591], ["N", 0.5, 0.3333, 0.3591], ["N", 0.6667, 0.6667, 0.3591], ["N", 0.8333, 1.0, 0.3591], ["N", 0.6667, 0.1667, 0.3591], ["N", 0.8333, 0.5, 0.3591], ["N", 0.0, 0.8333, 0.3591], ["N", 1.0, 0.3333, 0.3591], ["H", 0.3333, 1.0, 0.3376], ["H", 0.1667, 0.1667, 0.3376], ["H", 0.3333, 0.5, 0.3376], ["H", 0.5, 0.8333, 0.3376], ["H", 0.6667, 0.6667, 0.3376], ["H", 0.6667, 0.1667, 0.3376], ["H", 0.8333, 0.5, 0.3376], ["H", 0.0, 0.8333, 0.3376], ["H", 1.0, 0.3333, 0.3376], ["Ga", 0.0001, 0.4979, 0.0002], ["Ga", 0.1649, 0.831, 0.9994], ["Ga", 0.0022, 0.0007, 0.0001], ["Ga", 0.1689, 0.3306, 0.9992], ["Ga", 0.3327, 0.6657, 0.9991], ["Ga", 0.3331, 0.1638, 0.9995], ["Ga", 0.5012, 0.5014, 0.9987], ["Ga", 0.6676, 0.8337, 0.9998], ["Ga", 0.4998, 0.998, 0.0005], ["Ga", 0.668, 0.3338, 0.0003], ["Ga", 0.8349, 0.667, 0.9999], ["Ga", 0.8332, 0.1653, 0.0002], ["N", 0.1659, 0.6652, 0.0132], ["N", 0.3328, 0.9976, 0.0132], ["N", 0.1692, 0.1655, 0.0137], ["N", 0.334, 0.4996, 0.0127], ["N", 0.5004, 0.832, 0.0134], ["N", 0.4998, 0.3326, 0.0127], ["N", 0.668, 0.6671, 0.0131], ["N", 0.8343, 0.9998, 0.0134], ["N", 0.6668, 0.1662, 0.0134], ["N", 0.8342, 0.4999, 0.0134], ["N", 0.0004, 0.8331, 0.0135], ["N", 0.0012, 0.3317, 0.0131], ["Ga", 0.1668, 0.6668, 0.0544], ["Ga", 0.333, 0.9997, 0.0545], ["Ga", 0.1671, 0.1667, 0.0546], ["Ga", 0.3335, 0.5, 0.0541], ["Ga", 0.4999, 0.8329, 0.0545], ["Ga", 0.4996, 0.3334, 0.0542], ["Ga", 0.6668, 0.6667, 0.0543], ["Ga", 0.8335, 0.9999, 0.0546], ["Ga", 0.6667, 0.1666, 0.0546], ["Ga", 0.8337, 0.5003, 0.0546], ["Ga", 0.0002, 0.8334, 0.0545], ["Ga", 0.0005, 0.3332, 0.0544], ["N", 0.0, 0.5, 0.0683], ["N", 0.1667, 0.8333, 0.0683], ["N", 0.0, 0.0, 0.0683], ["N", 0.1667, 0.3333, 0.0683], ["N", 0.3333, 0.6667, 0.0683], ["N", 0.3333, 0.1667, 0.0683], ["N", 0.5, 0.5, 0.0683], ["N", 0.6667, 0.8333, 0.0683], ["N", 0.5, 0.0, 0.0683], ["N", 0.6667, 0.3333, 0.0683], ["N", 0.8333, 0.6667, 0.0683], ["N", 0.8333, 0.1667, 0.0683], ["Ga", 0.0, 0.5, 0.1095], ["Ga", 0.1667, 0.8333, 0.1095], ["Ga", 0.0, 0.0, 0.1095], ["Ga", 0.1667, 0.3333, 0.1095], ["Ga", 0.3333, 0.6667, 0.1095], ["Ga", 0.3333, 0.1667, 0.1095], ["Ga", 0.5, 0.5, 0.1095], ["Ga", 0.6667, 0.8333, 0.1095], ["Ga", 0.5, 0.0, 0.1095], ["Ga", 0.6667, 0.3333, 0.1095], ["Ga", 0.8333, 0.6667, 0.1095], ["Ga", 0.8333, 0.1667, 0.1095], ["N", 0.1667, 0.6667, 0.123], ["N", 0.3333, 1.0, 0.123], ["N", 0.1667, 0.1667, 0.123], ["N", 0.3333, 0.5, 0.123], ["N", 0.5, 0.8333, 0.123], ["N", 0.5, 0.3333, 0.123], ["N", 0.6667, 0.6667, 0.123], ["N", 0.8333, 1.0, 0.123], ["N", 0.6667, 0.1667, 0.123], ["N", 0.8333, 0.5, 0.123], ["N", 0.0, 0.8333, 0.123], ["N", 1.0, 0.3333, 0.123], ["Ga", 0.1667, 0.6667, 0.1643], ["Ga", 0.3333, 1.0, 0.1643], ["Ga", 0.1667, 0.1667, 0.1643], ["Ga", 0.3333, 0.5, 0.1643], ["Ga", 0.5, 0.8333, 0.1643], ["Ga", 0.5, 0.3333, 0.1643], ["Ga", 0.6667, 0.6667, 0.1643], ["Ga", 0.8333, 1.0, 0.1643], ["Ga", 0.6667, 0.1667, 0.1643], ["Ga", 0.8333, 0.5, 0.1643], ["Ga", 0.0, 0.8333, 0.1643], ["Ga", 1.0, 0.3333, 0.1643], ["N", 0.0, 0.5, 0.1778], ["N", 0.1667, 0.8333, 0.1778], ["N", 0.0, 0.0, 0.1778], ["N", 0.1667, 0.3333, 0.1778], ["N", 0.3333, 0.6667, 0.1778], ["N", 0.3333, 0.1667, 0.1778], ["N", 0.5, 0.5, 0.1778], ["N", 0.6667, 0.8333, 0.1778], ["N", 0.5, 0.0, 0.1778], ["N", 0.6667, 0.3333, 0.1778], ["N", 0.8333, 0.6667, 0.1778], ["N", 0.8333, 0.1667, 0.1778], ["Ga", 0.0, 0.5, 0.2191], ["Ga", 0.1667, 0.8333, 0.2191], ["Ga", 0.0, 0.0, 0.2191], ["Ga", 0.1667, 0.3333, 0.2191], ["Ga", 0.3333, 0.6667, 0.2191], ["Ga", 0.3333, 0.1667, 0.2191], ["Ga", 0.5, 0.5, 0.2191], ["Ga", 0.6667, 0.8333, 0.2191], ["Ga", 0.5, 0.0, 0.2191], ["Ga", 0.6667, 0.3333, 0.2191], ["Ga", 0.8333, 0.6667, 0.2191], ["Ga", 0.8333, 0.1667, 0.2191], ["N", 0.1667, 0.6667, 0.2326], ["N", 0.3333, 1.0, 0.2326], ["N", 0.1667, 0.1667, 0.2326], ["N", 0.3333, 0.5, 0.2326], ["N", 0.5, 0.8333, 0.2326], ["N", 0.5, 0.3333, 0.2326], ["N", 0.6667, 0.6667, 0.2326], ["N", 0.8333, 1.0, 0.2326], ["N", 0.6667, 0.1667, 0.2326], ["N", 0.8333, 0.5, 0.2326], ["N", 0.0, 0.8333, 0.2326], ["N", 1.0, 0.3333, 0.2326], ["H", 0.3333, 1.0, 0.2541], ["H", 0.1667, 0.1667, 0.2541], ["H", 0.3333, 0.5, 0.2541], ["H", 0.5, 0.8333, 0.2541], ["H", 0.6667, 0.6667, 0.2541], ["H", 0.6667, 0.1667, 0.2541], ["H", 0.8333, 0.5, 0.2541], ["H", 0.0, 0.8333, 0.2541], ["H", 1.0, 0.3333, 0.2541], ["O", 0.0295, 0.6465, 0.909], ["In", 0.9913, 0.8347, 0.6594], ["O", 0.2019, 0.7273, 0.7339], ["In", 0.1664, 0.0207, 0.8274], ["O", 0.84, 0.3603, 0.6772], ["In", 0.9461, 0.6582, 0.828], ["O", 0.9949, 0.6623, 0.68], ["In", 0.9697, 0.7941, 0.7672], ["O", 0.1333, 0.9819, 0.9091], ["Zn", 0.4744, 0.9599, 0.8836], ["O", 0.8337, 0.6755, 0.6324], ["In", 0.1529, 0.334, 0.7064], ["Zn", 0.9998, 0.8426, 0.9405], ["O", 0.6691, 0.3431, 0.6301], ["In", 0.1712, 0.167, 0.655], ["Zn", 0.1696, 0.665, 0.94], ["In", 0.0826, 0.5271, 0.8775], ["O", 0.6221, 0.332, 0.735], ["O", 0.0041, 0.0024, 0.9612], ["In", 0.6484, 0.524, 0.7197], ["O", 0.3242, 0.3049, 0.9101], ["O", 0.3337, 0.1557, 0.9597], ["Zn", 0.6662, 0.6802, 0.6557], ["O", 0.4767, 0.6843, 0.6804], ["In", 0.1592, 0.6714, 0.6541], ["Zn", 0.6752, 0.7369, 0.7698], ["O", 0.9272, 0.4728, 0.801], ["In", 0.677, 0.1803, 0.6537], ["In", 0.1107, 0.1261, 0.7632], ["O", 0.1855, 0.1882, 0.8499], ["O", 0.6807, 0.1904, 0.8542], ["O", 0.2513, 0.4907, 0.7382], ["In", 0.2356, 0.9196, 0.7149], ["O", 0.0095, 0.1919, 0.7359], ["O", 0.414, 0.4907, 0.8127], ["Zn", 0.3247, 0.987, 0.9412], ["O", 0.2868, 0.5332, 0.8602], ["O", 0.0007, 0.5008, 0.6305], ["O", 0.0912, 0.9489, 0.7391], ["O", 0.3047, 0.0007, 0.8608], ["In", 0.0094, 0.3231, 0.9382], ["O", 0.1473, 0.3308, 0.7885], ["In", 0.8502, 0.5153, 0.9352], ["O", 0.6022, 0.3846, 0.7916], ["O", 0.0205, 0.9849, 0.795], ["O", 0.832, 0.8714, 0.6783], ["O", 0.5043, 0.9976, 0.6323], ["Zn", 0.674, 0.669, 0.9398], ["In", 0.4968, 0.3359, 0.9374], ["In", 0.5939, 0.1594, 0.7127], ["O", 0.6733, 0.1861, 0.7805], ["Zn", 0.8243, 0.5059, 0.6534], ["Zn", 0.4914, 0.1407, 0.8387], ["O", 0.6744, 0.491, 0.9126], ["In", 0.8278, 0.1478, 0.8809], ["O", 0.8056, 0.7087, 0.7977], ["Zn", 0.493, 0.8332, 0.6534], ["O", 0.158, 0.8284, 0.9602], ["In", 0.4962, 0.8249, 0.9367], ["O", 0.1688, 0.5082, 0.6812], ["O", 0.9318, 0.4125, 0.7406], ["O", 0.8283, 0.8259, 0.9148], ["Zn", 0.9451, 0.5149, 0.7077], ["O", 0.5026, 0.5038, 0.6314], ["O", 0.843, 0.6711, 0.9605], ["O", 0.6365, 0.6816, 0.8479], ["O", 0.5467, 0.5873, 0.747], ["Zn", 0.3211, 0.1873, 0.8789], ["O", 0.324, 0.2489, 0.7596], ["O", 0.3221, 0.833, 0.6814], ["O", 0.998, 0.4909, 0.9606], ["O", 0.3295, 0.6776, 0.9606], ["O", 0.3402, 0.1769, 0.6312], ["In", 0.3394, 0.5071, 0.6537], ["O", 0.4675, 0.8701, 0.8485], ["O", 0.6338, 0.8321, 0.7998], ["O", 0.984, 0.8595, 0.8472], ["In", 0.6726, 0.3525, 0.8812], ["O", 0.0054, 0.0024, 0.6304], ["Zn", 0.3423, 0.0113, 0.6531], ["O", 0.1784, 0.997, 0.6784], ["Zn", 0.8408, 0.991, 0.9401], ["O", 0.3618, 0.0527, 0.8068], ["In", 0.6616, 0.1643, 0.937], ["O", 0.8569, 0.1106, 0.8101], ["In", 0.3262, 0.6721, 0.7096], ["In", 0.713, 0.0241, 0.7779], ["In", 0.8473, 0.0241, 0.7084], ["In", 0.5998, 0.4887, 0.8281], ["O", 0.4951, 0.307, 0.8551], ["In", 0.3671, 0.4497, 0.77], ["In", 0.3454, 0.4979, 0.9016], ["O", 0.4227, 0.0368, 0.7381], ["Zn", 0.834, 0.9951, 0.6465], ["Zn", 0.9754, 0.9622, 0.8863], ["O", 0.844, 0.6143, 0.7415], ["O", 0.1663, 0.8412, 0.6311], ["Zn", 0.1672, 0.1574, 0.9387], ["O", 0.5183, 0.508, 0.96], ["O", 0.6422, 0.0059, 0.9079], ["O", 0.3125, 0.3394, 0.6811], ["O", 0.3285, 0.6708, 0.6304], ["In", 0.1878, 0.3601, 0.8324], ["O", 0.1248, 0.7025, 0.8539], ["O", 0.1624, 0.31, 0.9609], ["In", 0.7845, 0.4272, 0.7674], ["O", 0.9904, 0.3358, 0.854], ["Zn", 0.202, 0.6945, 0.7722], ["O", 0.832, 0.3256, 0.9086], ["O", 0.8331, 0.1619, 0.6308], ["O", 0.5035, 0.1757, 0.6754], ["O", 0.6693, 0.8385, 0.9604], ["O", 0.4986, 0.9984, 0.961], ["Zn", 0.0518, 0.3801, 0.7618], ["In", 0.2921, 0.8386, 0.8263], ["O", 0.5154, 0.1857, 0.9097], ["O", 0.1633, 0.4916, 0.914], ["Zn", 0.9878, 0.336, 0.6535], ["Zn", 0.689, 0.7735, 0.8842], ["O", 0.8189, 0.9661, 0.8654], ["O", 0.3328, 0.8536, 0.9126], ["O", 0.6856, 0.0589, 0.6921], ["O", 0.003, 0.1799, 0.6779], ["Zn", 0.1637, 0.8375, 0.8889], ["O", 0.6577, 0.8318, 0.6319], ["O", 0.163, 0.3373, 0.631], ["O", 0.78, 0.4988, 0.8485], ["O", 0.967, 0.1459, 0.912], ["Zn", 0.5109, 0.3436, 0.6547], ["In", 0.4707, 0.1874, 0.7712], ["In", 0.8311, 0.2803, 0.8212], ["O", 0.5241, 0.6835, 0.9097], ["In", 0.4656, 0.6938, 0.8302], ["O", 0.6573, 0.5194, 0.6773], ["O", 0.6742, 0.3361, 0.9607], ["O", 0.7611, 0.9213, 0.7469], ["In", 0.8273, 0.8956, 0.8244], ["O", 0.3147, 0.6936, 0.8012], ["O", 0.8273, 0.161, 0.9606], ["O", 0.1072, 0.7741, 0.7962]]}, "definitions": "The barrier for holes is the channel's valence edge less the insulator's, and that for electrons is the insulator's conduction edge less the channel's. By our own rule, the glass's valence edge passes over one filled level for every 20 anions, which in oxides usually puts it 0.2 to 0.7 eV under the highest, and with nitrogen can put it further. Its conduction edge passes over up to as many empty levels that are spread over fewer than ten atoms.", "run_times": ["r²SCAN and HSE06 on the channel's crystal (4 atoms): 11 s on 16 vCPUs (Intel Xeon).", "melt, quench and vibrations of the glass with PET-MAD, 6 runs (122 atoms): 1,154 to 4,194 s each on 4 vCPUs (AMD EPYC, Intel Xeon).", "r²SCAN relaxation of the glass in the DFT code, 6 runs (122 atoms): 116 to 1,095 s each on 16 vCPUs (AMD EPYC, Intel Xeon).", "levels of the glass in the DFT code, once with HSE06 and twice with dielectric-dependent PBE0, 6 runs (122 atoms): 378 to 1,961 s each on 16 vCPUs (AMD EPYC, Intel Xeon).", "melt and quench of the insulator on the channel with PET-MAD, 10 runs (308 atoms): 1,093 to 2,309 s each on 16 vCPUs (AMD EPYC, Intel Xeon).", "r²SCAN relaxation of the stack in the DFT code, 10 runs (398 atoms): 388 to 979 s each on 16 vCPUs (AMD EPYC, Intel Xeon)."]}